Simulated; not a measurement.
{"formula": "K2RuO3(OH)2", "space_group": "P2_12_12_1", "property": "electric field gradients and quadrupole couplings", "method": {"name": "r²SCAN", "program": "dft", "known_error": "In our tests on 74 crystals, none a known magnet or with a U, 83 quadrupole couplings lay typically 10% from the measured ones, but small ones can be far off, and in four salts with nearly degenerate d orbitals Fe's Mössbauer splittings were mostly 1.6 to 3 times too large."}, "notes": ["The gradients are for atoms at rest. Vzz is the tensor's principal value of largest size. A coupling is the size of eQVzz/h, for the isotope's tabulated quadrupole moment Q (Stone, IAEA, INDC(NDS)-0833, 2021). A site's number counts its element's sites in the structure's order.", "The gradients are those of the magnetic state, whose order, uneven filling of the orbitals or slight distortion can give a site a gradient or an asymmetry that the structure's symmetry forbids. Where it makes a site's atoms differ, the largest is given. An NQR line leaves out the hyperfine field of that order, which would split it.", "Our tests had no ²H. Where water or a CH₃, NH₃ or NH₄ group turns, a measured coupling is an average, and can be far smaller.", "The remaining notes are on the crystal's structure and ground state.", "r²SCAN can choose the wrong magnetic order, or give one to a crystal that really has none."], "caution": "Some of these results are doubtful; see the notes after them.", "structure": {"cell": {"a": 6.733, "b": 7.957, "c": 10.454}, "sites": [["K", "4a", 0.0386, 0.2395, 0.1895], ["K", "4a", 0.1328, 0.896, 0.9576], ["Ru", "4a", 0.0933, 0.4372, 0.8803], ["O", "4a", 0.0212, 0.5399, 0.0509], ["O", "4a", 0.1351, 0.238, 0.9442], ["O", "4a", 0.1453, 0.9896, 0.6778], ["O", "4a", 0.1728, 0.3431, 0.7057], ["O", "4a", 0.2024, 0.4253, 0.3705], ["H", "4a", 0.1434, 0.5736, 0.0949], ["H", "4a", 0.1514, 0.222, 0.7079]], "relaxed_in": "r²SCAN", "starting_structure": "a measured one from the Crystallography Open Database"}, "values": {"sites": {"K1": {"Vzz_1e21_V_per_m2": -0.88, "asymmetry": 0.7, "Vzz_axis": "at 14° to its shortest bond (to O)", "isotope": "39K", "quadrupole_coupling_size_MHz": 1.29, "highest_NQR_line_MHz": 0.695}, "K2": {"Vzz_1e21_V_per_m2": -2.51, "asymmetry": 0.36, "Vzz_axis": "at 17° to its shortest bond (to O)", "isotope": "39K", "quadrupole_coupling_size_MHz": 3.67, "highest_NQR_line_MHz": 1.87}, "Ru": {"Vzz_1e21_V_per_m2": -10.4, "asymmetry": 0.52, "isotope": "101Ru", "quadrupole_coupling_size_MHz": 115, "highest_NQR_line_MHz": 33.0}, "O1": {"Vzz_1e21_V_per_m2": -10.3, "asymmetry": 0.97, "isotope": "17O", "quadrupole_coupling_size_MHz": 6.39, "highest_NQR_line_MHz": 1.7}, "O2": {"Vzz_1e21_V_per_m2": 7.76, "asymmetry": 0.48, "isotope": "17O", "quadrupole_coupling_size_MHz": 4.8, "highest_NQR_line_MHz": 1.38}, "O3": {"Vzz_1e21_V_per_m2": 7.66, "asymmetry": 0.45, "isotope": "17O", "quadrupole_coupling_size_MHz": 4.74, "highest_NQR_line_MHz": 1.37}, "O4": {"Vzz_1e21_V_per_m2": -11.5, "asymmetry": 0.84, "isotope": "17O", "quadrupole_coupling_size_MHz": 7.11, "highest_NQR_line_MHz": 1.93}, "O5": {"Vzz_1e21_V_per_m2": 7.73, "asymmetry": 0.46, "isotope": "17O", "quadrupole_coupling_size_MHz": 4.78, "highest_NQR_line_MHz": 1.38}, "H1": {"Vzz_1e21_V_per_m2": 3.47, "asymmetry": 0.06, "isotope": "2H", "quadrupole_coupling_size_MHz": 0.24, "highest_NQR_line_MHz": 0.183}, "H2": {"Vzz_1e21_V_per_m2": 3.77, "asymmetry": 0.06, "isotope": "2H", "quadrupole_coupling_size_MHz": 0.261, "highest_NQR_line_MHz": 0.199}}}, "ground_state": {"method": "r²SCAN", "program": "dft", "energy_above_hull_meV_per_atom": 0, "magnetic_order": "antiferromagnetic"}, "notes_on_the_results": {"notes": ["Where the asymmetry is near 1, Vzz's sign and axis say little.", "The remaining notes are on the crystal's structure and ground state.", "Without a U, the gap in r²SCAN of a compound with moments on an open d shell can be several times too narrow.", "The ground state leaves out spin–orbit coupling, which is strong on Ru, and can change or remove the moments, and with them the order and any gap."]}, "run_times": {"this_property": ["r²SCAN single point with electric field gradients (40 atoms, 72 k-points, spin-polarised): 93 s on 16 vCPUs (AMD EPYC)."]}}